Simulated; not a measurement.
{"formula": "Ni2FeGeO6", "space_group": "P1", "property": "infrared spectrum", "method": {"name": "r²SCAN+U (U = 2.4 eV on Ni and 2.5 eV on Fe), from the harmonic vibrations at Γ and the Born charges, with those charges from Berry phases, and with the electronic permittivity in HSE06", "program": "dft", "known_error": "In our tests of r²SCAN on 200 measured infrared and Raman lines of 41 crystals, half of the frequencies were within 1.6% and nine in ten within 7%, soft ones worst, but no intensity was compared with a measurement; none of those tests was on a magnet."}, "notes": ["In our tests HSE06's electronic permittivity was 5% below the measured one in MnO, and 7 to 25% below PBEsol+U's in four oxides.", "By symmetry, the optical modes are 27A, seen in both Raman and infrared spectra.", "Only a few kinds of bond are examined in naming a mode's motion, so it may also stretch others.", "The lines are at their harmonic, transverse frequencies. Stability away from Γ wasn't calculated. Intensities are areas, averaged over directions and for a mole of the formula as it's written. A relative one has the largest as 100. Only the main shares of the kinetic energy are given.", "The remaining notes are on the crystal's structure and ground state.", "In our tests on oxides, the gap in r²SCAN with a U missed measured ones by 0.5 eV on average, and was about as often too wide as too narrow.", "r²SCAN+U can choose the wrong magnetic order, or give one to a crystal that really has none."], "caution": "Some of these results are doubtful; see the notes after them.", "structure": {"cell": {"a": 4.903, "b": 4.94, "c": 5.297, "alpha": 62.76, "beta": 89.77, "gamma": 61.31}, "sites": [["Ni", "1a", 0, 0, 0], ["Ni", "1a", 0.4908, 0.0209, 0.4693], ["Fe", "1a", 0.2074, 0.5914, 0.6063], ["Ge", "1a", 0.6923, 0.6103, 0.0765], ["O", "1a", 0.0664, 0.1421, 0.2629], ["O", "1a", 0.2937, 0.1032, 0.7978], ["O", "1a", 0.4214, 0.5109, 0.2845], ["O", "1a", 0.5954, 0.512, 0.7916], ["O", "1a", 0.798, 0.797, 0.2692], ["O", "1a", 0.9008, 0.8094, 0.7978]], "relaxed_in": "r²SCAN+U (U = 2.4 eV on Ni and 2.5 eV on Fe)", "starting_structure": "a calculated one from the Alexandria database"}, "values": {"infrared_active_lines": 27, "strongest_line_cm-1": 527, "its_intensity_km_per_mol": 1115, "total_intensity_km_per_mol": 7397, "highest_polar_longitudinal_frequency_cm-1": 724, "lines": [{"frequency_cm-1": 188, "symmetry": "A", "relative_intensity": 0, "raman_active": true, "kinetic_energy": "Ni 49%, Fe 32%"}, {"frequency_cm-1": 224, "symmetry": "A", "relative_intensity": 12, "raman_active": true, "kinetic_energy": "Ge 36%, Ni 32%, Fe 24%"}, {"frequency_cm-1": 234, "symmetry": "A", "relative_intensity": 15, "raman_active": true, "kinetic_energy": "Fe 45%, Ni 26%, Ge 22%"}, {"frequency_cm-1": 238, "symmetry": "A", "relative_intensity": 9, "raman_active": true, "kinetic_energy": "Ni 59%, Fe 24%"}, {"frequency_cm-1": 242, "symmetry": "A", "relative_intensity": 13, "raman_active": true, "kinetic_energy": "Fe 44%, Ni 30%, Ge 18%"}, {"frequency_cm-1": 253, "symmetry": "A", "relative_intensity": 7, "raman_active": true, "kinetic_energy": "Ni 60%, Fe 24%"}, {"frequency_cm-1": 301, "symmetry": "A", "relative_intensity": 30, "raman_active": true, "kinetic_energy": "Ni 44%, O 27%, Ge 18%"}, {"frequency_cm-1": 304, "symmetry": "A", "relative_intensity": 23, "raman_active": true, "kinetic_energy": "O 79%"}, {"frequency_cm-1": 313, "symmetry": "A", "relative_intensity": 27, "raman_active": true, "kinetic_energy": "O 41%, Ni 28%, Ge 25%"}, {"frequency_cm-1": 316, "symmetry": "A", "relative_intensity": 9, "raman_active": true, "kinetic_energy": "O 80%"}, {"frequency_cm-1": 353, "symmetry": "A", "relative_intensity": 13, "raman_active": true, "kinetic_energy": "O 38%, Ge 35%, Ni 20%"}, {"frequency_cm-1": 361, "symmetry": "A", "relative_intensity": 38, "raman_active": true, "kinetic_energy": "O 69%, Ni 23%", "motion": "stretches Ni–O"}, {"frequency_cm-1": 379, "symmetry": "A", "relative_intensity": 4, "raman_active": true, "kinetic_energy": "O 77%, Ni 17%", "motion": "stretches Ni–O"}, {"frequency_cm-1": 392, "symmetry": "A", "relative_intensity": 33, "raman_active": true, "kinetic_energy": "O 70%, Ni 19%"}, {"frequency_cm-1": 424, "symmetry": "A", "relative_intensity": 16, "raman_active": true, "kinetic_energy": "O 91%"}, {"frequency_cm-1": 438, "symmetry": "A", "relative_intensity": 4, "raman_active": true, "kinetic_energy": "O 90%"}, {"frequency_cm-1": 444, "symmetry": "A", "relative_intensity": 6, "raman_active": true, "kinetic_energy": "O 91%"}, {"frequency_cm-1": 473, "symmetry": "A", "relative_intensity": 77, "raman_active": true, "kinetic_energy": "O 89%", "motion": "stretches Ni–O"}, {"frequency_cm-1": 527, "symmetry": "A", "relative_intensity": 100, "raman_active": true, "kinetic_energy": "O 85%", "motion": "stretches Ni–O"}, {"frequency_cm-1": 530, "symmetry": "A", "relative_intensity": 18, "raman_active": true, "kinetic_energy": "O 95%", "motion": "stretches Ni–O"}, {"frequency_cm-1": 544, "symmetry": "A", "relative_intensity": 51, "raman_active": true, "kinetic_energy": "O 92%", "motion": "stretches Ni–O"}, {"frequency_cm-1": 552, "symmetry": "A", "relative_intensity": 93, "raman_active": true, "kinetic_energy": "O 81%", "motion": "stretches Ni–O"}, {"frequency_cm-1": 555, "symmetry": "A", "relative_intensity": 32, "raman_active": true, "kinetic_energy": "O 92%", "motion": "stretches Ni–O"}, {"frequency_cm-1": 578, "symmetry": "A", "relative_intensity": 16, "raman_active": true, "kinetic_energy": "O 96%", "motion": "stretches Ge–O and Ni–O"}, {"frequency_cm-1": 651, "symmetry": "A", "relative_intensity": 6, "raman_active": true, "kinetic_energy": "O 96%", "motion": "stretches Ge–O and Ni–O"}, {"frequency_cm-1": 657, "symmetry": "A", "relative_intensity": 5, "raman_active": true, "kinetic_energy": "O 97%", "motion": "stretches Ge–O and Ni–O"}, {"frequency_cm-1": 707, "symmetry": "A", "relative_intensity": 4, "raman_active": true, "kinetic_energy": "O 99%", "motion": "stretches Ge–O"}]}, "ground_state": {"method": "r²SCAN+U", "program": "dft", "energy_above_hull_meV_per_atom": 69, "magnetic_order": "antiferromagnetic"}, "notes_on_the_results": {"notes": ["The second strongest line, at 552 cm⁻¹, is 93% as strong as the strongest, so a small error could make them change places.", "The Born charges, as means over directions and each element's atoms, are 2.12 for Ni, 4.01 for Fe, 4.28 for Ge and −2.09 for O. A line's dipole needn't follow from the mean Born charges, since their principal values run from −3.51 to −1.01 for O."]}, "run_times": {"this_property": ["r²SCAN+U finite-difference Γ-point phonons with their ground state (20 atoms, 200 k-points, spin-polarised): 46 min on 16 vCPUs (Intel Xeon).", "r²SCAN+U single point with Berry-phase polarisation, 61 runs (20 atoms, 280 k-points, spin-polarised): 65 s to 2.5 min each on 16 vCPUs (Intel Xeon), summing to 1.7 h.", "HSE06 single point (20 atoms, 48 k-points, spin-polarised): 13 min on 16 vCPUs (Intel Xeon).", "HSE06 DFPT permittivity and Born charges with their ground state (20 atoms, 48 k-points, further k-points of its own for the field's response, spin-polarised): 17 min on 32 vCPUs (Intel Xeon).", "Together these used 52 vCPU-hours."]}}